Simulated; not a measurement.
{"formula": "Ac3Cu2MnO9", "space_group": "P-3m1", "property": "relaxed structure and formation energy", "method": {"name": "r²SCAN+U (U = 3 eV on Cu and 1.7 eV on Mn)", "program": "dft", "known_error": "On oxides, oxysalts and halides of mono- and divalent Cu in our tests, each left out of the fit of its elements' energies, it missed measured formation enthalpies by 0.02 eV per atom on average."}, "notes": ["A learned potential took the relaxation's first steps, and DFT finished it. No distortion of lower symmetry was looked for, except any that an order of spins or orbitals brings, so the crystal may be unstable against one.", "The values with spin–orbit coupling rest on a further run, with no atom moved and the spins started along c. All the others leave it out.", "The hull is built from a list of measured and predicted phases of these elements, in the same method. Most of those were relaxed by a learned potential and then loosely by DFT, which in a few left the potential's cell as it was.", "The energies of the metals with a U, and of O₂, F₂ and Cl₂, each have a shift that is fitted to measured formation enthalpies.", "A label such as Ac1 counts that element's sites, in the structure's order.", "The formation energy is relative to Cu's fitted energy, Mn's fitted energy, fcc Ac and O₂'s fitted energy.", "Our list of phases has no other structure of this formula, so none was compared.", "Actinium has no stable isotope, so this crystal is radioactive.", "Its gap is called direct or indirect in the zone of the magnetic cell, which is twice as large as the crystal's primitive cell and folds its bands.", "In our tests on ten oxides and oxychlorides of divalent Cu, the gap in r²SCAN with a U missed measured ones by 0.4 eV on average, and was from 1.0 too narrow to 0.4 too wide.", "r²SCAN+U can choose the wrong magnetic order, or give one to a crystal that really has none.", "Where Cu is beyond divalent, the gap and the moments can be false: r²SCAN with a U gave both to LaCuO₃, whose films are paramagnetic metals (Wang et al., arXiv:2504.07369, 2025)."], "caution": "Some of these results are doubtful; see the notes after them.", "values": {"formation_energy_eV_per_atom": -2.565, "energy_above_hull_meV_per_atom": 2, "band_gap_eV": 0.44, "gap_is_direct": false, "least_direct_gap_eV": 0.55, "density_g_per_cm3": 9.18, "volume_Å3_per_atom": 12.14, "magnetic_order": "antiferromagnetic", "kind_of_order_is_decided_in_this_method": true, "net_moment_μB_per_formula_unit": 0.0, "formation_energy_with_spin_orbit_eV_per_atom": -2.56, "band_gap_with_spin_orbit_eV": 0.44, "dimensions_of_bonding": 3, "is_polar": false, "nearest_neighbours_Å": {"Mn–O": 1.9, "Cu–O": 1.96, "Ac–O": 2.76}, "neighbours": {"Cu": "6 O (3 at 1.96 and 3 at 2.03 Å) [CuO₆ octahedron]", "Mn": "6 O at 1.90 Å [MnO₆ octahedron]", "Ac1": "12 O (6 at 2.78 and 6 at 2.79 Å) [AcO₁₂ cuboctahedron]", "Ac2": "12 O (3 at 2.76, 6 at 2.78 and 3 at 2.79 Å) [AcO₁₂ cuboctahedron]", "O1": "2 Cu at 1.96 Å (180° apart) and 4 Ac (2 at 2.76 and 2 at 2.78 Å)", "O2": "1 Mn at 1.90 Å, 1 Cu at 2.03 Å (Mn–O–Cu 180°) and 4 Ac (2 at 2.78 and 2 at 2.79 Å)"}, "shortest_distances_of_other_pairs_Å": {"Cu–Ac": 3.38, "Mn–Ac": 3.41, "Ac–Ac": 3.92, "Cu–Cu": 3.92, "Cu–Mn": 3.93}, "lowest_mixture_of_other_formulas": [{"formula": "Ac2CuMnO6", "space_group": "C2/m", "share_of_atoms": 0.667, "formation_energy_eV_per_atom": -2.712, "structure_is_from": "Alexandria"}, {"formula": "AcCuO3", "space_group": "Pm-3m", "share_of_atoms": 0.333, "formation_energy_eV_per_atom": -2.279, "structure_is_by_analogy": true}], "energy_above_that_mixture_meV_per_atom": 2}, "structure": {"cell": {"a": 5.555, "c": 6.816}, "sites": [["Cu", "2d", "1/3", "2/3", 0.3341], ["Mn", "1a", 0, 0, 0], ["Ac", "1b", 0, 0, 0.5], ["Ac", "2d", "1/3", "2/3", 0.83], ["O", "3f", 0.5, 0, 0.5], ["O", "6i", 0.1617, 0.8383, 0.1607]], "relaxed_in": "r²SCAN+U (U = 3 eV on Cu and 1.7 eV on Mn)", "before_relaxation": {"source": "a calculated one from the Alexandria database", "space_group": "P-3m1", "cell": {"a": 5.591, "c": 6.86}, "sites": [["Cu", "2d", "1/3", "2/3", 0.3349], ["Mn", "1a", 0, 0, 0], ["Ac", "1b", 0, 0, 0.5], ["Ac", "2d", "1/3", "2/3", 0.8304], ["O", "3f", 0.5, 0, 0.5], ["O", "6i", 0.1632, 0.8368, 0.1629]]}}, "notes_on_the_results": {"notes": ["Through its 6 O, Cu shares faces with 8 Ac, and corners with 3 Cu (Cu–O–Cu 180°) and 3 Mn. Through its 6 O, Mn shares faces with 8 Ac, and corners with 6 Cu. Through its 12 O, Ac1 shares faces with 6 Cu, 2 Mn and 6 Ac, and corners with 12 Ac. Through its 12 O, Ac2 shares faces with 5 Cu, 3 Mn and 6 Ac, and corners with 12 Ac.", "The relaxed crystal is itself among the listed phases, one from Alexandria.", "A non-collinear magnetic order, of which none was calculated, is likely to be lower.", "In its magnetic order, a distortion strains the crystal by up to 1.8% and shifts atoms by up to 0.05 Å, which is averaged out in the structure that is given. Before that averaging, Cu has 6 O at 1.94 to 2.11 Å.", "Occupations of the d shells' natural orbitals, out of 1 for each spin, with U = 3 eV on Cu and 1.7 eV on Mn: Cu, majority 1.00 × 3, 0.98, 0.97 and minority 1.00 × 3, 0.80, 0.46; Mn, majority 0.99 × 3, 0.52, 0.51 and minority 0.31, 0.29, 0.13 × 3."]}, "run_times": {"relaxation_and_ground_state": ["The learned potential PET-OMat, first guess at the structure, which DFT may not use (15 atoms): 11 s on 4 vCPUs (AMD EPYC).", "r²SCAN+U single point, 14 runs (15 atoms): from 46 s (135 k-points, light settings) to 6.3 min (4×4×4 k-mesh, spin-polarised) on 4 vCPUs (Intel Xeon), summing to 27 min.", "r²SCAN+U single point, 14 runs (spin-polarised): from 12 s (30 atoms, 50 k-points, light settings) to 3.1 min (30 atoms, 120 k-points) on 16 vCPUs (Intel Xeon), summing to 18 min.", "r²SCAN+U search for the lowest filling of the orbitals (15 atoms, 18 k-points, spin-polarised, light settings): 14 min on 4 vCPUs (Intel Xeon).", "r²SCAN+U relaxation, 3 runs (spin-polarised): from 2.4 min to 5.2 min (both of those: 15 atoms, 288 k-points, 7 steps) on 16 vCPUs (Intel Xeon), summing to 11 min.", "r²SCAN+U single point with band energies, 4 runs (30 atoms, spin-polarised): from 32 s (36 k-points, bands at 14 k-points) to 3.5 min (120 k-points, bands at 29 k-points) on 16 vCPUs, summing to 10 min.", "r²SCAN+U+SOC single point with band energies (30 atoms, 36 k-points, bands at 14 k-points): 17 min on 16 vCPUs (Intel Xeon).", "Together these used 18 vCPU-hours."]}}